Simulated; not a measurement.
{"series": "Guests making the same hops into vacancies of amorphous W₂N, in which only the guest changes", "guest": "Sn", "host": "amorphous W₂N", "what": "One Sn atom on a site of W, hopping into a vacancy of that site's element beside it. A real glass needn't diffuse by vacancies, which can close up, above all when it's warm.", "method": "Plane-wave PAW DFT in our DFT code, in neutral cells at the host's own lattice, with a Gaussian smearing of 0.1 eV and no vibrational terms. r²SCAN relaxed the atoms to about 0.025 eV/Å, and ran climbing-image elastic bands to 0.06, at the one k-point (¼, ¼, ¼) and without the program's default test that a top has only one unstable direction. Its energies are single points with a search for lower electronic states, on a shifted 2×2×2 mesh, with a smooth cutoff centred on 510 eV, and are extrapolated to no smearing. PBEsol and RPBE have the same structures, scaled to the host's volume in that functional, with no relaxation or search of their own, so a very low barrier can come out negative. They start from r²SCAN's state, or for a foreign guest from V to Ni afresh, with a moment on it.", "search": "The learned potential PET-MAD-S 1.6 tried 24 random vacancies, each with up to three of its nearest like atoms. 23 stayed open at both ends of a hop with a barrier, and each took its easiest such hop. r²SCAN ran 12 of them for the host's own atom, and these are among those that it confirmed. So they aren't a fair sample of all its sites, and probably favour that atom over a guest. A guest starts from that atom's band. The potential also relaxed three bowed paths for it, and r²SCAN ran the lowest that went another way, if that was about as low. Other neighbours' hops, and the vacancy's way back round the guest, weren't tried.", "definitions": "The substitution energy is that of exchanging a host atom for the guest, with both elements as reservoirs. It and the binding count from any lower state to which the host relaxed once its atom was put back (host_settled_by_eV). A vacancy's formation energy is against its own element too. The binding is positive where the guest makes the vacancy cheaper to form. The barrier is the path's top over its start. The activation over the host's own atom is the guest's barrier, less that atom's on the same hop and less the binding. An element's reference is its crystal, relaxed in each functional: white (β) Sn; body-centred cubic W. A rate is (kT/h) exp(−barrier/kT), with that prefactor assumed, for a guest that is already at the start. It ignores the hop back, and so is no rate of diffusion. Neighbours lie within 0.45 Å of the sum of the two covalent radii. Charges and volumes are Bader's, and are null where the program warned of unstable basins at or beside the guest, and for Be, whose charges proved erratic. Moments are Hirshfeld's, and in a host that is otherwise no magnet a small one on the cell alone may be an artefact. atoms_near lists those within 3.6 Å of the guest, by their x, y and z from it in Å. band is at the one k-point, and gives each image's distance of the guest from its start in Å, and its energy in eV. Of the other bands, an unfinished one was usually stopped as too high, so its top is no saddle, and one to no well ends under 0.05 eV below its top. band's_warnings are the program's own codes. estimated_change_at_a_relaxed_volume_eV comes from the pressures and the bulk modulus, and isn't included in any value.", "lab_check": "This sort of host hasn't been checked. In metallic glasses, changes between guests in the main method's mean activation over the host's own atom missed those in measured activation energies of diffusion by 105% of their size.", "known_errors": "Sites differ, and one guest's barriers in one host scatter by a median 60% of their mean. A missed path leaves a barrier too high. Twice as many bowed paths from another seed moved 48 barriers by a mean of 0.000 eV (0.0% of their mean size). Going from the one k-point to the mesh moved 1309 barriers of voids and vacancies by a mean of 0.05 eV (5% of their mean size), and a 3×3×3 mesh then moved 16 voids' barriers by a mean of 0.02 eV (1% of their mean size). VASP's r²SCAN, on the same structures, differed from 23 barriers by a mean of 0.005 eV (0.5% of their mean size). The test of a top's order left 13 voids' barriers unchanged, 12 of them in metallic glasses. Three more, in trial cells of nitrides, gave no comparison, as the repeat found a lower start. No larger cell was tried.", "the_host": {"cells": "3 periodic cells with no surface, chosen from four or five for a low energy and no strong Bragg peak, though so small a cell can be partly ordered or demixed. Learned potentials quenched them from the melt (PET-MAD-S 1.6 at about 300 K/ps), with springs to keep hot anions from pairing. The learned PET-MAD-S 1.6 annealed each briefly and kept whichever of 520 or more local disturbances, swaps of unlike atoms among them, lowered it, and r²SCAN relaxed it to about zero stress. Such a glass can still settle further, and a deposited film can be more porous, less pure or crystalline.", "atoms_in_a_cell": {"N": 36, "W": 72}, "in_r²SCAN_without_spin": {"density_g_cm3": 16.05, "one_cell's_rough_bulk_modulus_GPa": 280, "states_at_the_Fermi_level_per_eV_and_atom": 0.44, "mean_Bader_charges_e": {"N": -1.51, "W": 0.76}}}, "over_the_hops": {"on_W_sites": {"substitution_energy_eV": {"count": 4, "mean": {"r²SCAN": 0.82, "PBEsol": 0.85, "RPBE": 0.97}, "r²SCAN's_range": [0.34, 1.16], "r²SCAN's_standard_error": 0.18, "methods'_agreement_beyond_0.05_eV": {"on_each_member's_sign": {"agree": 4, "disagree": 0}, "on_each_pair's_order": {"agree": 6, "disagree": 0}}}, "binding_to_the_vacancy_eV": {"count": 3, "mean": {"r²SCAN": 0.5, "PBEsol": 0.54, "RPBE": 0.54}, "r²SCAN's_range": [0.37, 0.62], "r²SCAN's_standard_error": 0.07, "methods'_agreement_beyond_0.05_eV": {"on_each_member's_sign": {"agree": 3, "disagree": 0}, "on_each_pair's_order": {"agree": 2, "disagree": 1}}}, "barrier_eV": null, "activation_over_the_host's_own_atom_eV": null}}, "hops": [{"hop": 1, "cell": 1, "between_sites_of": "W", "no_barrier": "From both sites the guest relaxed to within 1 Å of one place, so it makes no hop between them.", "substitution_energy_eV": {"r²SCAN": 1.0, "PBEsol": 0.88, "RPBE": 1.05}, "binding_to_the_vacancy_eV": {"r²SCAN": 0.37, "PBEsol": 0.32, "RPBE": 0.42}, "barrier_of_the_host's_own_atom_eV": {"r²SCAN": 1.27, "PBEsol": 1.15, "RPBE": 1.23}, "vacancy's_formation_energy_with_no_guest_eV": {"r²SCAN": 0.19, "PBEsol": 0.34, "RPBE": 0.08}, "in_r²SCAN": {"with_no_vacancy": {"distance_from_the_site_Å": 0.6, "neighbours": {"W": {"count": 10, "shortest_Å": 2.61, "mean_Å": 2.83}}, "charge_e": -0.01, "volume_Å³": 16.3, "moment_μB": 0.0}, "at_the_start": {"neighbours": {"N": {"count": 2, "shortest_Å": 2.51, "mean_Å": 2.52}, "W": {"count": 9, "shortest_Å": 2.65, "mean_Å": 2.96}}, "charge_e": 0.27, "volume_Å³": 18.5, "moment_μB": 0.0, "atoms_near": "N -0.52 -0.25 -2.44; N -0.52 1.51 1.96; W 1.01 -1.60 -1.86; W 0.36 -0.28 2.65; W -1.87 1.36 -1.42; W 2.65 0.94 -0.70; W 1.62 -2.22 1.14; W 0.64 2.82 -1.03; W 1.34 2.36 1.45; N -1.60 -1.12 2.42; W -2.45 0.64 1.97; W -2.04 -1.62 -2.10; W -1.31 3.12 0.86; W 3.14 -0.15 1.66; W -0.29 -3.49 -0.69; W 1.05 0.87 -3.33"}}}, {"hop": 2, "cell": 1, "between_sites_of": "W", "no_barrier": "From both sites the guest relaxed to within 1 Å of one place, so it makes no hop between them.", "substitution_energy_eV": {"r²SCAN": 0.79, "PBEsol": 0.73, "RPBE": 0.93}, "binding_to_the_vacancy_eV": {"r²SCAN": 0.62, "PBEsol": 0.56, "RPBE": 0.61}, "barrier_of_the_host's_own_atom_eV": {"r²SCAN": 1.78, "PBEsol": 1.6, "RPBE": 1.62}, "vacancy's_formation_energy_with_no_guest_eV": {"r²SCAN": 1.09, "PBEsol": 1.42, "RPBE": 1.06}, "in_r²SCAN": {"with_no_vacancy": {"distance_from_the_site_Å": 0.1, "neighbours": {"W": {"count": 11, "shortest_Å": 2.65, "mean_Å": 2.9}}, "charge_e": -0.07, "volume_Å³": 17.4, "moment_μB": 0.0}, "at_the_start": {"neighbours": {"W": {"count": 11, "shortest_Å": 2.65, "mean_Å": 3.0}}, "charge_e": -0.01, "volume_Å³": 19.5, "moment_μB": 0.0, "atoms_near": "W -1.53 1.56 1.49; W 2.31 -1.15 -0.87; W 1.08 1.23 -2.24; W -1.89 -1.47 1.45; W -0.08 -2.87 -0.75; W 1.00 -2.29 1.63; W -0.52 -0.83 -2.85; W 0.43 3.17 -0.05; W -0.16 -0.26 3.22; W 2.65 0.33 1.85; N 2.22 2.43 -0.81; W 0.91 2.26 2.45; W -2.73 -1.96 -1.08"}}}, {"hop": 3, "cell": 2, "between_sites_of": "W", "no_barrier": "From both sites the guest relaxed to within 1 Å of one place, so it makes no hop between them.", "substitution_energy_eV": {"r²SCAN": 1.16, "PBEsol": 1.41, "RPBE": 1.32}, "binding_to_the_vacancy_eV": {"r²SCAN": 0.52, "PBEsol": 0.74, "RPBE": 0.58}, "barrier_of_the_host's_own_atom_eV": {"r²SCAN": 2.74, "PBEsol": 2.79, "RPBE": 2.66}, "vacancy's_formation_energy_with_no_guest_eV": {"PBEsol": 0.62, "RPBE": 0.01}, "in_r²SCAN": {"with_no_vacancy": {"distance_from_the_site_Å": 0.3, "neighbours": {"N": {"count": 1, "shortest_Å": 2.33, "mean_Å": 2.33}, "W": {"count": 11, "shortest_Å": 2.82, "mean_Å": 2.99}}, "volume_Å³": 17.7, "moment_μB": 0.0}, "at_the_start": {"neighbours": {"N": {"count": 1, "shortest_Å": 2.3, "mean_Å": 2.3}, "W": {"count": 10, "shortest_Å": 2.81, "mean_Å": 3.0}}, "charge_e": 0.28, "volume_Å³": 18.9, "moment_μB": 0.0, "atoms_near": "N -0.67 0.58 -2.12; N -0.02 -1.35 2.29; W 1.79 -1.64 1.41; W -2.39 0.64 1.38; W -0.04 2.63 1.16; W 0.05 -1.18 -2.64; W 2.60 -0.61 -1.17; W -1.34 2.27 -1.30; W 2.38 1.25 1.30; W 0.35 0.53 2.97; W -1.83 -1.98 1.85; N 2.13 -2.52 -0.41; W 1.61 2.84 -1.06; N -2.96 1.90 -0.15"}}}, {"hop": 4, "cell": 3, "between_sites_of": "W", "no_barrier": "From both sites the guest relaxed to within 1 Å of one place, so it makes no hop between them.", "no_binding": "The guest's places with and without the vacancy are 1.0 Å apart, so the difference between two sites might count as binding.", "substitution_energy_eV": {"r²SCAN": 0.34, "PBEsol": 0.37, "RPBE": 0.57}, "barrier_of_the_host's_own_atom_eV": {"r²SCAN": 0.93, "PBEsol": 0.78, "RPBE": 0.89}, "vacancy's_formation_energy_with_no_guest_eV": {"PBEsol": 1.9, "RPBE": 1.42}, "in_r²SCAN": {"with_no_vacancy": {"distance_from_the_site_Å": 0.2, "neighbours": {"W": {"count": 11, "shortest_Å": 2.71, "mean_Å": 2.91}}, "charge_e": -0.12, "volume_Å³": 18.4, "moment_μB": 0.0}, "at_the_start": {"neighbours": {"W": {"count": 8, "shortest_Å": 2.67, "mean_Å": 2.83}}, "charge_e": -0.07, "volume_Å³": 20.1, "moment_μB": 0.0, "atoms_near": "W -0.45 -2.63 -0.15; W -1.67 -1.00 1.95; W 1.72 2.19 -0.01; W 0.45 1.42 -2.37; W -1.20 1.89 1.69; W -0.74 -1.09 -2.56; W 2.79 0.03 -1.02; W 2.08 -1.77 1.19; N 0.18 3.02 -1.10; N -2.54 2.17 -0.69; W 0.16 0.09 3.58"}}}], "run_times": ["r²SCAN relaxations and elastic bands in our DFT code, for a hop into a vacancy, 8 runs (107 atoms): 16 to 108 s each on one H200.", "searches for lower electronic states, and single points in r²SCAN, PBEsol and RPBE, in our DFT code, 15 runs (107 to 108 atoms): 30 to 92 s each on one H200.", "a search for paths on the learned potential PET-MAD-S 1.6, 4 runs (107 atoms): 81 to 1,069 s each on 4 vCPUs (AMD EPYC).", "r²SCAN relaxations in our DFT code, of a guest on the host's site, 4 runs (108 atoms): 131 to 311 s each on 8 vCPUs (AMD EPYC).", "r²SCAN relaxation of an element's crystal in our DFT code, 2 runs (1 to 2 atoms): 9 to 33 s each on 8 vCPUs (AMD EPYC).", "PBEsol relaxation of an element's crystal in our DFT code, 2 runs (1 to 2 atoms): 7 to 26 s each on 8 vCPUs (AMD EPYC).", "RPBE relaxation of an element's crystal in our DFT code, 2 runs (1 to 2 atoms): 8 to 28 s each on 8 vCPUs (AMD EPYC)."]}